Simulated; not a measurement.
{"formula": "ScZrCo2", "space_group": "P4/mmm", "property": "plasma frequency and Fermi velocity", "method": {"name": "r²SCAN", "program": "The DFT code and BoltzTraP2 26.3.1", "known_error": "In our tests on 28 metals, its plasma frequencies missed the measured ones by 13% in the median and were mostly too high, most of all in the magnets Fe and FeSn, at 1.7 and 2.6 times the measured."}, "notes": ["BoltzTraP2 interpolated the bands from 294 irreducible k-points. The sums over the Fermi surface are at 300 K, without spin–orbit coupling. The plasma frequency is Drude's, unscreened. All electrons are taken to have one mean free path λ, which isn't calculated. Correlations that make electrons heavier are left out.", "These are the figures of the magnetic order that is given, and can change much with that order.", "The remaining notes are on the crystal's structure and ground state.", "r²SCAN puts the magnetic metals Cr, Fe and Co too low in energy beside many of their compounds, so one that has been made can seem unstable, most of all where that element is among its competing phases.", "r²SCAN can give a metal moments that are too large, or that the real one lacks, and can choose the wrong order."], "structure": {"cell": {"a": 4.492, "c": 3.171}, "sites": [["Sc", "1a", 0, 0, 0], ["Zr", "1c", 0.5, 0.5, 0], ["Co", "2e", 0, 0.5, 0.5]], "relaxed_in": "r²SCAN", "starting_structure": "a calculated one from the Alexandria database"}, "values": {"plasma_frequency_eV": 4.98, "rms_fermi_velocity_1e5_m_per_s": 6.1, "resistivity_times_mean_free_path_1e-16_ohm_m2": 12.3, "lowest_plasma_frequency_eV": 4.93, "highest_plasma_frequency_eV": 5.0, "resistivity_times_mean_free_path_along_best_axis_1e-16_ohm_m2": 12.1, "resistivity_times_mean_free_path_along_worst_axis_1e-16_ohm_m2": 12.6, "spin_polarisation_of_current_percent": 61}, "ground_state": {"method": "r²SCAN", "program": "dft", "energy_above_hull_meV_per_atom": 5, "magnetic_order": "ferromagnetic"}, "notes_on_the_results": {"notes": ["The plasma frequency is 5.00 eV in the ab plane and 4.93 along c, with a root mean square of 4.98.", "The resistivity times λ is 12.1 × 10⁻¹⁶ Ω m² in the ab plane and 12.6 along c, with a harmonic mean of 12.3.", "The mean plasma frequency is 4.46 eV for the majority spin and 2.20 eV for the minority spin, which add in squares. In these sums the two spins have 0.31 and 0.09 states per eV and atom, with root-mean-square velocities of 6.22 and 5.67 × 10⁵ m/s. With one relaxation time, the current's spin polarisation is 61%, in favour of the majority spin.", "The remaining notes are on the crystal's structure and ground state.", "The crystal lies 5 meV per atom above another structure of this formula, one from the Materials Project in space group Fm-3m."]}, "run_times": {"this_property": ["r²SCAN single point with band energies, 3 runs (4 atoms, 3,328 k-points, spin-polarised): from 12 s (bands at 125 k-points) to 18 s (bands at 320 k-points) on 16 vCPUs (AMD EPYC), summing to 43 s.", "BoltzTraP2, band interpolation and Boltzmann transport, 2 runs (4 atoms, 9 bands): 11 s (125 irreducible k-points) and 13 s (294 irreducible k-points) on 4 vCPUs (AMD EPYC).", "Together these used 13 vCPU-minutes."]}}